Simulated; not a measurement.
{"title": "First ligand exchange, on β-Si₃N₄(0001) with 6.0 NH₂ and 6.0 NH per nm²: GeF₄ binds at N–H and loses F as HF", "sort": "first ligand exchange", "process": "Steps of this sort occur in a precursor's half-cycle of atomic layer deposition. These molecules and this surface are one of many combinations that were calculated for comparison, and need not be a working process.", "equation": "N–H* + GeF₄ → N–GeF₃* + HF", "notation": "A star marks what is bound to the surface.", "surface": "β-Si₃N₄(0001) with 6.0 NH₂ and 6.0 NH per nm²", "molecules": ["GeF₄, germanium tetrafluoride", "HF, hydrogen fluoride"], "series": [{"series": "on several surfaces: GeF₄ binds at X–H and loses F as HF", "what_changes": "the surface", "here": "β-Si₃N₄(0001) with 6.0 NH₂ and 6.0 NH per nm²"}, {"series": "on β-Si₃N₄(0001) with 6.0 NH₂ and 6.0 NH per nm²: MF₄ binds at N–H and loses F as HF", "what_changes": "the central atom M", "here": "Ge"}, {"series": "on β-Si₃N₄(0001) with 6.0 NH₂ and 6.0 NH per nm²: GeL₄ binds at N–H and loses L as HL", "what_changes": "the ligand L", "here": "F"}], "method": {"slab": "The slab was cut from the bulk crystal, with five atomic planes. Its lowest layers are held at the bulk's places, and their cut bonds are capped with H. Its top was annealed with the learned potential PET-MAD-S 1.6, and r²SCAN+rVV10 then chose among several forms. The cell has r²SCAN+rVV10's own lattice constants. The crystal's own narrow channels run straight through the slab, to its held back. For this record DFT relaxed all but the 60 held atoms of the slab's 159 (Si₄₅N₆₉H₄₅), in a periodic cell of 13.16 by 13.16 Å at 120° (1.50 nm²) that is 25 Å high. Any DFT that went into making the slab beforehand, as for its lattice constants, was done in our DFT code, another plane-wave PAW code.", "dft": "Plane-wave PAW DFT in VASP 6.6.1, with a cutoff of 500 eV, the Γ point alone, Gaussian smearing of 0.01 eV and a dipole correction. Each gas is one molecule in a box, at the same cutoff. The PAW datasets are VASP's F_GW_new, Ge_d, H_GW, N_GW_new and Si, whose projectors are applied in real space on slabs. Structures were converged on r²SCAN+rVV10's own forces, to 0.03 eV/Å unless a doubt says otherwise, by our optimiser, in which a learned potential only chooses the next point. Each energy is then a single point from a fresh start, with its total moment held at a whole number. Where a closed shell on a slab had orbitals that polarise easily, or a narrow gap, a start with opposed moments was tried too, and a triplet if that won, if the gap was narrow or, in r²SCAN+rVV10, if one atom had filled and empty levels close together. A molecule with a small gap was tried at other total moments. Other methods began from r²SCAN+rVV10's moments, and on a slab kept an open shell's total. The lowest state is given, and that search can miss a lower one. The values in HSE06-D3(BJ), rev-vdW-DF2 and RPBE are such single points on r²SCAN+rVV10's structures, and not those methods' own minima or saddles. RPBE has no dispersion term, so can put a state that dispersion binds, as it does a large adsorbed molecule, far too high. Short launches in RPBE start each run, seed its spins, and print the charges of r²SCAN+rVV10's orbitals, which they then hold still. Their energies and forces, of which VASP can warn, aren't used.", "search": "Paths were searched with the potential PET-MAD (PET-MAD-S 1.6, learned from r²SCAN without spin), with D3(BJ) added. From 16 choices of reacting atoms it relaxed 214 poses with the bonds half made, tried to climb from 32 of them to saddles, and drove the bonds from 20 other starts, and found 30 paths, repeats included. The choices were of these sorts: at an NH₂ bonded to one Si, with that group's own hydrogen; at an NH₂ bonded to one Si, with the proton brought to an NH bonded to two Si; at an NH₂ bonded to one Si, with the proton brought to an NH₂ bonded to one Si; at an NH bonded to two Si, with that group's own hydrogen; at an NH bonded to two Si, with the proton brought to an NH₂ bonded to one Si; at an NH bonded to two Si, with the proton brought to an NH bonded to two Si. A second learned potential made 179 further searches for saddles and relaxed 200 poses of the adsorbed gas. 7 of the lowest paths were then tried in DFT. The record gives one that runs downhill from the gas if there is one, and otherwise the lowest, preferring those without side reactions. Each saddle has a negative curvature in DFT, and was followed down on both sides. A lower path, or another reaction altogether, may exist. Any barrier between the gas and the path's start wasn't searched for in DFT.", "clusters": "A value “on a cluster” is the slab's in HSE06-D3(BJ), plus the named method's less HSE06-D3(BJ)'s on H5F4GeNSi, which is cut from each structure around the reacting atoms, with H on its 3 cut bonds. A gas is its own cluster. Those runs are PySCF's, all-electron and scalar-relativistic (X2C), with density fitting and no counterpoise correction. The functionals are in x2c-TZVPPall with added diffuse functions, and the VV10 and rVV10 terms are evaluated on densities that were converged without them. CCSD(T) is on restricted Hartree–Fock orbitals in x2c-TZVPPall, with a frozen core, and without the empty natural orbitals that MP2 and HSE06 hardly fill. MP2 adds those orbitals and the step to x2c-QZVPPall with diffuse functions, without extrapolating. Whatever the cluster leaves out, such as most of a molecule's binding by dispersion, stays the hybrid's. As a test of the cut, the change from r²SCAN+rVV10 to HSE06-D3(BJ) in the barrier differs by 0.03 eV between cluster and slab, or 2% of that value. In six other cases, ωB97M-V's values on a cluster lay a mean 0.07 eV (6%) from its values on the whole slab in our DFT code, mostly binding more, and 0.19 eV (25%) for one adsorption.", "zero_point_terms": "They are harmonic, from the vibrations of 9 atoms at and around the reacting bonds, with all the others held. Each is for r²SCAN+rVV10's own states, and needn't suit a method whose value is between others. DFT's are from central differences of 0.03 Å, which soften the turning of an X–H, so that a free H₂'s or HF's reads up to about 200i cm⁻¹. "}, "known_errors": ["This sort of step missed our check against measurements. Against 4 measured apparent activation energies, of silanes with silica's OH and of water with Al–CH₃, with zero-point terms added, r²SCAN+rVV10 was off by 0.27 eV on average (31% of their mean size), and too low in 2. On the same structures the error was 0.26 eV (30%) in HSE06-D3(BJ), 0.28 eV (33%) in rev-vdW-DF2, 0.48 eV (56%) in RPBE. Of 5 differences over 0.3 eV between those cases, r²SCAN+rVV10 had the right sign in 3, and was off by 0.45 eV (55%) on average. One reference was measured in supercritical CO₂, and one is our slope through two measured rates. No barrier of a metal precursor, or on a nitride, was checked. As a rough test of energies, one molecule's ligand exchanges in r²SCAN+rVV10 released this share of a whole cycle's measured heat, which includes the film's condensation: 72% for Al₂O₃. These checks, and any counts of repeated searches, are from calculations in our DFT code, another code. On our DFT code's structures for 81 cases, VASP's barriers and energies differed from that code's by a mean 0.016 eV in r²SCAN+rVV10 (1.4% of their mean size), by 0.009 eV or less in HSE06-D3(BJ) and RPBE (under 1%), and by 0.031 eV in rev-vdW-DF2 (3%). In the 38 quickest of 64 cases that were repeated whole, r²SCAN+rVV10's values differed by a median 0.013 eV (1%). But three of those searches ended with another path or site, and had values up to fourfold, or 1.5 eV, apart.", "In 97 random steps of this kind, searched with one potential, a second search with twice the tries found a path more than 0.1 eV lower, or one with no barrier, in 16, where barriers averaged 0.9 eV. Three slower ones hadn't ended, and neither search can find a mechanism that wasn't among its routes.", "In our DFT code, a finer k-mesh moved barriers and reaction energies by under 0.01 eV on average (under 1%), and by 0.17 eV at most.", "Energies are electronic ones, extrapolated to no smearing, with no zero-point, thermal or entropy terms and no spin–orbit coupling. They hold for this slab and coverage, and the slab's size wasn't varied for this case."], "reacting_bonds": {"site_and_mechanism": "at an NH₂ bonded to one Si, with that group's own hydrogen", "bonds_to_form": ["Ge160–N134"], "bonds_to_break": ["N134–H137", "Ge160–F162"], "pairs_that_the_search_drew_together": ["H137–F162"]}, "outcome": "One saddle was found on the path. The path's largest rise is from the path's start to the products apart.", "values": [{"quantity": "barrier", "definition": "The energy of the saddle less that of the path's start.", "eV": {"r²SCAN+rVV10": 1.03, "CCSD(T) on a cluster": 1.04, "HSE06-D3(BJ)": 0.97, "rev-vdW-DF2": 0.91, "RPBE": 0.85, "ωB97M-V on a cluster": 1.05}, "agreement": "The slab's 3 methods with dispersion span 0.12 eV, or 12% of r²SCAN+rVV10's value.", "zero_point_term_to_add_eV": {"r²SCAN+rVV10": -0.15}}, {"quantity": "saddle's energy from the gas", "definition": "The energy of the saddle less that of the reactants apart. It's negative where the saddle lies below the gas's level.", "eV": {"r²SCAN+rVV10": -0.55, "CCSD(T) on a cluster": -0.28, "HSE06-D3(BJ)": -0.46, "rev-vdW-DF2": -0.44, "RPBE": 0.39, "ωB97M-V on a cluster": -0.38}, "agreement": "The slab's 3 methods with dispersion agree on the sign, and span 0.11 eV, or 20% of r²SCAN+rVV10's value. RPBE, without dispersion, has the opposite sign to r²SCAN+rVV10.", "zero_point_term_to_add_eV": {"r²SCAN+rVV10": -0.08}}, {"quantity": "reverse barrier", "definition": "The energy of the saddle less that of the path's end.", "eV": {"r²SCAN+rVV10": 0.16, "CCSD(T) on a cluster": 0.33, "HSE06-D3(BJ)": 0.24, "rev-vdW-DF2": 0.16, "RPBE": 0.22, "ωB97M-V on a cluster": 0.24}, "agreement": "The slab's 3 methods with dispersion span 0.08 eV, or 50% of r²SCAN+rVV10's value.", "zero_point_term_to_add_eV": {"r²SCAN+rVV10": -0.06}}, {"quantity": "largest rise", "definition": "Each method's own largest rise from one state to a later one, between the reactants and the products, among the states that it calculated. In r²SCAN+rVV10 it's from the path's start to the products apart.", "eV": {"r²SCAN+rVV10": 1.21, "CCSD(T) on a cluster": 1.04, "HSE06-D3(BJ)": 0.97, "rev-vdW-DF2": 0.99, "RPBE": 0.85, "ωB97M-V on a cluster": 1.05}, "agreement": "The slab's 3 methods with dispersion span 0.24 eV, or 20% of r²SCAN+rVV10's value.", "zero_point_term_to_add_eV": {"r²SCAN+rVV10": -0.17}}, {"quantity": "adsorption energy", "definition": "The energy of the path's start less that of the reactants apart. It's negative where the gas binds. In that state N134–Ge160 formed already, though none of the step's bonds has parted. Only places near the reacting sites were searched.", "eV": {"r²SCAN+rVV10": -1.58, "CCSD(T) on a cluster": -1.33, "HSE06-D3(BJ)": -1.42, "rev-vdW-DF2": -1.35, "RPBE": -0.46, "ωB97M-V on a cluster": -1.43}, "agreement": "The slab's 3 methods with dispersion agree on the sign, and span 0.23 eV, or 15% of r²SCAN+rVV10's value. RPBE, without dispersion, has the same sign as r²SCAN+rVV10.", "zero_point_term_to_add_eV": {"r²SCAN+rVV10": 0.08}}, {"quantity": "reaction energy", "definition": "The energy of the products apart less that of the reactants apart. It's negative where the step releases energy. The surface after was relaxed from this path's end, and may not be in its lowest form.", "eV": {"r²SCAN+rVV10": -0.37, "CCSD(T) on a cluster": -0.48, "HSE06-D3(BJ)": -0.49, "rev-vdW-DF2": -0.36, "RPBE": 0.02, "ωB97M-V on a cluster": -0.46}, "agreement": "The slab's 3 methods with dispersion agree on the sign, and span 0.13 eV, or 35% of r²SCAN+rVV10's value.", "zero_point_term_to_add_eV": {"r²SCAN+rVV10": -0.09}}, {"quantity": "reaction energy before anything leaves", "definition": "The energy of the path's end less that of the reactants apart.", "eV": {"r²SCAN+rVV10": -0.72, "CCSD(T) on a cluster": -0.62, "HSE06-D3(BJ)": -0.7, "rev-vdW-DF2": -0.6, "RPBE": 0.16, "ωB97M-V on a cluster": -0.62}, "agreement": "The slab's 3 methods with dispersion agree on the sign, and span 0.12 eV, or 17% of r²SCAN+rVV10's value. RPBE, without dispersion, has the opposite sign to r²SCAN+rVV10.", "zero_point_term_to_add_eV": {"r²SCAN+rVV10": -0.01}}, {"quantity": "desorption energy of what leaves", "definition": "The energy of the products apart less that of the path's end. It includes the surface's relaxation afterwards, and no barrier to it was searched for.", "eV": {"r²SCAN+rVV10": 0.35, "CCSD(T) on a cluster": 0.14, "HSE06-D3(BJ)": 0.21, "rev-vdW-DF2": 0.24, "RPBE": -0.14, "ωB97M-V on a cluster": 0.17}, "agreement": "The slab's 3 methods with dispersion agree on the sign, and span 0.14 eV, or 40% of r²SCAN+rVV10's value. RPBE, without dispersion, has the opposite sign to r²SCAN+rVV10.", "zero_point_term_to_add_eV": {"r²SCAN+rVV10": -0.08}}], "rate_constants": {"about": "log₁₀ of rates in s⁻¹ over one saddle at one site, by harmonic transition-state theory. Each takes its method's energies, and r²SCAN+rVV10's quantum vibrations of the atoms that the zero-point terms cover, with those under 50 cm⁻¹ raised to that. The spread is that of the methods with dispersion. It isn't the whole error, since tunnelling, other paths, anharmonic motion and the other atoms' entropy are left out. None is given where a barrier is too low for the theory, or from a molecule that the method binds by under 3kT. They haven't been checked against measurements, and aren't rates of growth or etching.", "tables": [{"of": "From the gas over the saddle. It's for a free site and an ideal gas at 1 Torr, and holds while adsorbed molecules mostly desorb again. None is given where they would mostly fill the site. The products lie above this saddle, so the whole step can be far slower.", "rates": [{"celsius": 300, "log10_per_second": {"r²SCAN+rVV10": null, "CCSD(T) on a cluster": 4.1, "HSE06-D3(BJ)": null, "rev-vdW-DF2": null, "RPBE": -1.8, "ωB97M-V on a cluster": null}}, {"celsius": 400, "log10_per_second": {"r²SCAN+rVV10": null, "CCSD(T) on a cluster": 3.7, "HSE06-D3(BJ)": null, "rev-vdW-DF2": null, "RPBE": -1.3, "ωB97M-V on a cluster": 4.4}}]}, {"of": "From the path's start over the saddle. The molecule can desorb instead, so this doesn't rank gases by how readily they react. The products lie above this saddle, so the whole step can be far slower.", "rates": [{"celsius": 100, "log10_per_second": {"r²SCAN+rVV10": 1.1, "CCSD(T) on a cluster": 0.9, "HSE06-D3(BJ)": 1.9, "rev-vdW-DF2": 2.7, "RPBE": 3.5, "ωB97M-V on a cluster": 0.8}, "spread_in_decades": 1.9}, {"celsius": 200, "log10_per_second": {"r²SCAN+rVV10": 3.6, "CCSD(T) on a cluster": 3.5, "HSE06-D3(BJ)": 4.3, "rev-vdW-DF2": 4.9, "RPBE": 5.5, "ωB97M-V on a cluster": 3.4}, "spread_in_decades": 1.5}, {"celsius": 300, "log10_per_second": {"r²SCAN+rVV10": 5.3, "CCSD(T) on a cluster": 5.2, "HSE06-D3(BJ)": 5.8, "rev-vdW-DF2": 6.3, "RPBE": 6.9, "ωB97M-V on a cluster": 5.1}, "spread_in_decades": 1.2}, {"celsius": 400, "log10_per_second": {"r²SCAN+rVV10": 6.5, "CCSD(T) on a cluster": 6.4, "HSE06-D3(BJ)": 6.9, "rev-vdW-DF2": 7.4, "RPBE": 7.8, "ωB97M-V on a cluster": 6.3}, "spread_in_decades": 1.1}]}, {"of": "Backwards from the path's end over the saddle. The molecule can desorb instead, so this doesn't rank gases by how readily they react.", "rates": [{"celsius": 100, "log10_per_second": {"r²SCAN+rVV10": 10.5, "CCSD(T) on a cluster": null, "HSE06-D3(BJ)": 9.4, "rev-vdW-DF2": 10.5, "RPBE": null, "ωB97M-V on a cluster": null}}, {"celsius": 200, "log10_per_second": {"r²SCAN+rVV10": 10.8, "CCSD(T) on a cluster": null, "HSE06-D3(BJ)": 9.9, "rev-vdW-DF2": 10.8, "RPBE": null, "ωB97M-V on a cluster": null}}, {"celsius": 300, "log10_per_second": {"r²SCAN+rVV10": 11.0, "CCSD(T) on a cluster": null, "HSE06-D3(BJ)": null, "rev-vdW-DF2": 11.0, "RPBE": null, "ωB97M-V on a cluster": null}}, {"celsius": 400, "log10_per_second": {"r²SCAN+rVV10": 11.1, "CCSD(T) on a cluster": null, "HSE06-D3(BJ)": null, "rev-vdW-DF2": null, "RPBE": null, "ωB97M-V on a cluster": null}}]}]}, "notes": ["A separate search over sites and conformers found no product of this equation alone that lies more than 0.05 eV below this path's.", "HSE06-D3(BJ)'s exact exchange is on VASP's coarser grid (PRECFOCK = Fast). "], "states": {"about": "All of these are r²SCAN+rVV10's, unless a key names another method. An atom's number is its place in the cell, and a bonded neighbour is any atom within about 1.3 times the sum of the covalent radii, which at a saddle can be a mere contact. Energies count from the surface before the step, with any arriving gas far away. An imaginary wavenumber is from DFT's curvature along a direction that the optimiser's model gave, so its size is roughly a lower limit. Stiff vibrations are the harmonic ones above 1300 cm⁻¹, of the atoms around the reacting bonds alone. A slab's gap and edges are those of the whole thin slab at its k-points, surface states and underside included, so they aren't the material's own. Where a molecule has no bound empty level, its LUMO is a state of its box. The dipole is the whole cell's, and is positive where its positive end is on top. Bader's charges are from VASP's smooth valence density, in basins that critic2 found, and in tests lay up to 0.23 e from those of our DFT code (about 6% of Si's, and 10% of H's). ", "in_order": [{"state": "the surface before the step", "is": "a minimum", "lengths_Å": {"N134–H137": 1.01}, "stiff_vibrations_per_cm": [1526, 3503, 3603], "bonded_neighbours_Å": {"N134": "H140 1.01, H137 1.01, Si86 1.73", "H137": "N134 1.01"}, "bader_charges_e": {"N134": -1.67, "H137": 0.43}, "gap_eV": {"r²SCAN+rVV10": 3.7, "HSE06-D3(BJ)": 4.14}, "band_edges_from_the_vacuum_eV": {"r²SCAN+rVV10": {"highest_filled": -4.24, "lowest_empty": -0.54}, "HSE06-D3(BJ)": {"highest_filled": -4.86, "lowest_empty": -0.73}}, "dipole_e_Å": 0.75}, {"state": "the arriving gas", "is": "a molecule of GeF₄", "lengths_Å": {"Ge160–F162": 1.69}, "bonded_neighbours_Å": {"Ge160": "F164 1.69, F161 1.69, F162 1.69, F163 1.69", "F162": "Ge160 1.69"}, "bader_charges_e": {"Ge160": 2.69, "F162": -0.67}, "homo_lumo_gap_eV": {"r²SCAN+rVV10": 8.14, "HSE06-D3(BJ)": 9.74}}, {"state": "the path's start", "is": "a minimum", "energy_eV": -1.58, "lengths_Å": {"Ge160–N134": 1.94, "N134–H137": 1.02, "Ge160–F162": 1.79, "H137–F162": 2.24}, "stiff_vibrations_per_cm": [1537, 3355, 3451], "bonded_neighbours_Å": {"N134": "H137 1.02, H140 1.03, Si86 1.83, Ge160 1.94", "H137": "N134 1.02", "Ge160": "F163 1.72, F164 1.74, F161 1.78, F162 1.79, N134 1.94", "F162": "Ge160 1.79"}, "bader_charges_e": {"N134": -1.6, "H137": 0.49, "Ge160": 2.63, "F162": -0.75, "sum over the atoms from the gas": -0.3}, "gap_eV": {"r²SCAN+rVV10": 4.01, "HSE06-D3(BJ)": 4.76}, "dipole_e_Å": -0.3}, {"state": "the saddle", "is": "a saddle", "energy_eV": -0.55, "lengths_Å": {"Ge160–N134": 1.84, "N134–H137": 1.29, "Ge160–F162": 2.34, "H137–F162": 1.14}, "angles_deg": {"H137–N134–Ge160": 82, "F162–Ge160–N134": 67}, "imaginary_wavenumber_per_cm": 472, "stiff_vibrations_per_cm": [1372, 1703, 3193], "bonded_neighbours_Å": {"N134": "H140 1.04, H137 1.29, Si86 1.79, Ge160 1.84", "H137": "F162 1.14, N134 1.29", "Ge160": "F163 1.71, F164 1.72, F161 1.73, F162 2.34, N134 1.84", "F162": "H137 1.14, Ge160 2.34"}, "bader_charges_e": {"N134": -1.7, "H137": 0.62, "Ge160": 2.54, "F162": -0.77}, "gap_eV": {"r²SCAN+rVV10": 3.41, "HSE06-D3(BJ)": 4.36}, "dipole_e_Å": -0.06}, {"state": "the path's end", "is": "a minimum", "energy_eV": -0.72, "lengths_Å": {"Ge160–N134": 1.79, "N134–H137": 1.6, "Ge160–F162": 3.14, "H137–F162": 0.98}, "stiff_vibrations_per_cm": [2896, 3190], "bonded_neighbours_Å": {"N134": "H140 1.04, Si86 1.79, Ge160 1.79", "H137": "F162 0.98", "Ge160": "F163 1.71, F164 1.72, F161 1.72, N134 1.79", "F162": "H137 0.98"}, "bader_charges_e": {"N134": -1.72, "H137": 0.72, "Ge160": 2.51, "F162": -0.81}, "gap_eV": {"r²SCAN+rVV10": 3.27, "HSE06-D3(BJ)": 4.21}, "dipole_e_Å": 0.05}, {"state": "the surface after the step", "is": "a minimum", "lengths_Å": {"Ge160–N134": 1.76}, "stiff_vibrations_per_cm": [3216], "bonded_neighbours_Å": {"N134": "H140 1.03, Si86 1.75, Ge160 1.76", "Ge160": "F163 1.71, F164 1.72, F161 1.73, N134 1.76"}, "bader_charges_e": {"N134": -1.75, "Ge160": 2.51}, "gap_eV": {"r²SCAN+rVV10": 3.49, "HSE06-D3(BJ)": 4.33}, "band_edges_from_the_vacuum_eV": {"r²SCAN+rVV10": {"highest_filled": -5.03, "lowest_empty": -1.53}, "HSE06-D3(BJ)": {"highest_filled": -5.62, "lowest_empty": -1.29}}, "dipole_e_Å": 0.1}, {"state": "the leaving gas", "is": "a molecule of HF", "lengths_Å": {"H137–F162": 0.92}, "stiff_vibrations_per_cm": [4053], "bonded_neighbours_Å": {"H137": "F162 0.92", "F162": "H137 0.92"}, "bader_charges_e": {"H137": 0.75, "F162": -0.75}, "homo_lumo_gap_eV": {"r²SCAN+rVV10": 9.72, "HSE06-D3(BJ)": 10.72}}]}, "structures": {"about": "Positions in Å of the reacting groups and the atoms that hold them, with the vacuum along +z. The slab is periodic in its plane, so two bonded atoms may be printed a cell apart. The minima and saddles are r²SCAN+rVV10's.", "the path's start": "Si86 1.54 9.85 12.93; N134 2.05 8.88 14.39; H137 3.02 8.58 14.26; H140 1.50 8.01 14.39; Ge160 2.03 9.76 16.12; F161 0.26 9.77 15.98; F162 3.81 9.83 15.94; F163 2.07 8.64 17.43; F164 2.03 11.46 16.51", "the saddle": "Si86 1.53 9.85 12.95; N134 1.98 8.90 14.41; H137 3.20 8.94 14.86; H140 1.69 7.92 14.27; Ge160 1.61 9.58 16.08; F161 -0.10 9.83 16.17; F162 3.89 9.25 15.71; F163 1.84 8.48 17.36; F164 2.13 11.16 16.48", "the path's end": "Si86 1.52 9.84 12.97; N134 1.90 8.88 14.43; H137 3.36 8.44 14.91; H140 1.59 7.91 14.26; Ge160 1.42 9.50 16.04; F161 -0.21 10.03 16.23; F162 4.19 8.20 15.37; F163 1.60 8.31 17.25; F164 2.34 10.87 16.51"}, "run_times": ["search for the step's paths with the learned potential PET-MAD and D3(BJ) (164 atoms): 10,057 s on 16 vCPUs (AMD EPYC).", "first guesses at the step's saddles with the learned potential PET-MAD and D3(BJ) (164 atoms): 732 s on 16 vCPUs (AMD EPYC).", "searches for saddles and their ends with a learned potential, and not DFT, 3 runs (164 atoms): 20 to 260 s each on one shared H100.", "relaxations with a learned potential, and not DFT, 2 runs (162 to 164 atoms): 45 to 62 s each on one shared H100.", "checks of the proposed structures with the learned potential PET-MAD and D3(BJ), 2 runs (164 atoms): 40 to 299 s each on 8 vCPUs (Intel Xeon).", "search for the lowest product with the learned potential PET-MAD and D3(BJ) (164 atoms): 507 s on 16 vCPUs (AMD EPYC).", "single points of a molecule or a capped cluster in HSE06-D3(BJ), ωB97M-V, r²SCAN+rVV10, in a triple-zeta basis, in PySCF, 7 runs (2 to 12 atoms): 6 to 97 s each on 8 vCPUs (AMD EPYC, Intel Xeon).", "CCSD(T) of a molecule or a capped cluster in a triple-zeta basis, with MP2 in a quadruple-zeta one, in PySCF, 3 runs (2 to 7 atoms): 6 to 76 s each on 8 vCPUs (AMD EPYC, Intel Xeon).", "CCSD(T) of a molecule or a capped cluster in a triple-zeta basis, with MP2 in a quadruple-zeta one, in PySCF, 4 runs (10 to 12 atoms): 117 to 311 s each on 16 vCPUs (Intel Xeon)."]}